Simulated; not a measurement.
{"series": "Ions by the loss of X from SX, in the gas", "what_changes": "the ligand X", "about": "These values are gathered from the members' own records, and the series may have further members that aren't given here. A pair of members is compared in the methods that have both. The methods disagree on it if two put it in opposite orders, each by more than any stated margin, and it's otherwise too close to tell if one is within that margin. Signs are counted likewise. A percentage is null where the mean size is within the margin. Agreement between methods doesn't show that they're right.", "quantities": [{"quantity": "the threshold at 0 K of dissociative attachment, with the electron on what is lost, in eV", "methods_and_checks": ["A threshold is the least energy that an electron has to bring for the parts at rest, with no barrier or resonance calculated, and a negative one means that the step gives out energy. Single points in PySCF, in a triple-zeta basis with diffuse functions (quadruple zeta for CCSD(T)), on ωB97X-D3(BJ) structures, with a shared spin–orbit shift and, unless the value is vertical, zero-point energy. A member may never have been made. Each ion has the lowest form that any start reached. Other isomers weren't searched for, and may lie lower. Thresholds of attachment aren't checked against measurements."], "members": [{"member": "e⁻ + SH → S + H⁻ (X = H)", "ωB97M-V": 2.91, "PBE0-D3(BJ)": 3.02, "r²SCAN-D4": 3.0, "B2GP-PLYP-D3(BJ)": 3.02, "CCSD(T)": 2.87}, {"member": "e⁻ + SF → S + F⁻ (X = F)", "ωB97M-V": 0.41, "PBE0-D3(BJ)": 0.41, "r²SCAN-D4": 0.43, "B2GP-PLYP-D3(BJ)": 0.18, "CCSD(T)": 0.2}, {"member": "e⁻ + SCl → S + Cl⁻ (X = Cl)", "ωB97M-V": -0.57, "PBE0-D3(BJ)": -0.48, "r²SCAN-D4": -0.49, "B2GP-PLYP-D3(BJ)": -0.72, "CCSD(T)": -0.72}, {"member": "e⁻ + SBr → S + Br⁻ (X = Br)", "ωB97M-V": -0.73, "PBE0-D3(BJ)": -0.62, "r²SCAN-D4": -0.64, "B2GP-PLYP-D3(BJ)": -0.84, "CCSD(T)": -0.87}, {"member": "e⁻ + SI → S + I⁻ (X = I)", "ωB97M-V": -0.77, "PBE0-D3(BJ)": -0.63, "r²SCAN-D4": -0.63, "B2GP-PLYP-D3(BJ)": -0.81, "CCSD(T)": -0.84}, {"member": "e⁻ + S(OH) → S + OH⁻ (X = OH, hydroxo)", "ωB97M-V": 1.67, "PBE0-D3(BJ)": 1.73, "r²SCAN-D4": 1.7, "B2GP-PLYP-D3(BJ)": 1.45, "CCSD(T)": 1.42}], "agreement": {"margin": 0.05, "all methods": {"on_each_member's_sign": {"agree": 6, "disagree": 0}, "on_each_pair's_order": {"agree": 14, "disagree": 0, "too_close_to_tell": 1}}, "PBE0-D3(BJ) against ωB97M-V": {"on_each_member's_sign": {"agree": 6, "disagree": 0}, "on_each_pair's_order": {"agree": 14, "disagree": 0, "too_close_to_tell": 1}, "mean_difference": 0.085, "mean_absolute_difference_as_percent_of_the_mean_size": 7.2, "mean_absolute_difference_in_changes_between_members_as_percent_of_their_mean_size": 3.3}, "r²SCAN-D4 against ωB97M-V": {"on_each_member's_sign": {"agree": 6, "disagree": 0}, "on_each_pair's_order": {"agree": 14, "disagree": 0, "too_close_to_tell": 1}, "mean_difference": 0.075, "mean_absolute_difference_as_percent_of_the_mean_size": 6.4, "mean_absolute_difference_in_changes_between_members_as_percent_of_their_mean_size": 3.0}, "B2GP-PLYP-D3(BJ) against ωB97M-V": {"on_each_member's_sign": {"agree": 6, "disagree": 0}, "on_each_pair's_order": {"agree": 14, "disagree": 0, "too_close_to_tell": 1}, "mean_difference": -0.107, "mean_absolute_difference_as_percent_of_the_mean_size": 12.2, "mean_absolute_difference_in_changes_between_members_as_percent_of_their_mean_size": 8.6}, "CCSD(T) against ωB97M-V": {"on_each_member's_sign": {"agree": 6, "disagree": 0}, "on_each_pair's_order": {"agree": 14, "disagree": 0, "too_close_to_tell": 1}, "mean_difference": -0.143, "mean_absolute_difference_as_percent_of_the_mean_size": 12.2, "mean_absolute_difference_in_changes_between_members_as_percent_of_their_mean_size": 5.6}}}, {"quantity": "the threshold at 0 K of dissociative ionisation, in eV", "methods_and_checks": ["A threshold is the least energy that an electron has to bring for the parts at rest, with no barrier or resonance calculated, and a negative one means that the step gives out energy. Single points in PySCF, in a triple-zeta basis with diffuse functions (quadruple zeta for CCSD(T)), on ωB97X-D3(BJ) structures, with a shared spin–orbit shift and, unless the value is vertical, zero-point energy. A member may never have been made. Each ion has the lowest form that any start reached. Other isomers weren't searched for, and may lie lower. The check that follows covers only the members that are marked as within it. On 16 measured thresholds of dissociative ionisation (of halomethanes, three hydrides and three carbonyls), ωB97M-V is off by a mean of 0.25 eV (2.1%), which passes the limit of 3% that was set beforehand, as do its trends."], "members": [{"member": "e⁻ + SH → S⁺ + H + 2 e⁻ (X = H)", "ωB97M-V": 14.06, "PBE0-D3(BJ)": 14.0, "r²SCAN-D4": 14.05, "B2GP-PLYP-D3(BJ)": 13.79, "CCSD(T)": 13.84}, {"member": "e⁻ + SF → S⁺ + F + 2 e⁻ (X = F)", "ωB97M-V": 14.13, "PBE0-D3(BJ)": 14.03, "r²SCAN-D4": 14.09, "B2GP-PLYP-D3(BJ)": 13.8, "CCSD(T)": 13.79}, {"member": "e⁻ + SCl → S⁺ + Cl + 2 e⁻ (X = Cl)", "ωB97M-V": 13.39, "PBE0-D3(BJ)": 13.44, "r²SCAN-D4": 13.45, "B2GP-PLYP-D3(BJ)": 13.05, "CCSD(T)": 13.05}, {"member": "e⁻ + SBr → S⁺ + Br + 2 e⁻ (X = Br)", "ωB97M-V": 12.88, "PBE0-D3(BJ)": 13.04, "r²SCAN-D4": 13.06, "B2GP-PLYP-D3(BJ)": 12.66, "CCSD(T)": 12.64}, {"member": "e⁻ + SI → S⁺ + I + 2 e⁻ (X = I)", "ωB97M-V": 12.54, "PBE0-D3(BJ)": 12.74, "r²SCAN-D4": 12.74, "B2GP-PLYP-D3(BJ)": 12.36, "CCSD(T)": 12.35}, {"member": "e⁻ + S(OH) → S⁺ + OH + 2 e⁻ (X = OH, hydroxo)", "ωB97M-V": 13.76, "PBE0-D3(BJ)": 13.71, "r²SCAN-D4": 13.68, "B2GP-PLYP-D3(BJ)": 13.45, "CCSD(T)": 13.45}], "agreement": {"margin": 0.05, "all methods": {"on_each_member's_sign": {"agree": 6, "disagree": 0}, "on_each_pair's_order": {"agree": 14, "disagree": 0, "too_close_to_tell": 1}}, "PBE0-D3(BJ) against ωB97M-V": {"on_each_member's_sign": {"agree": 6, "disagree": 0}, "on_each_pair's_order": {"agree": 14, "disagree": 0, "too_close_to_tell": 1}, "mean_difference": 0.0333, "mean_absolute_difference_as_percent_of_the_mean_size": 0.8, "mean_absolute_difference_in_changes_between_members_as_percent_of_their_mean_size": 19.1}, "r²SCAN-D4 against ωB97M-V": {"on_each_member's_sign": {"agree": 6, "disagree": 0}, "on_each_pair's_order": {"agree": 14, "disagree": 0, "too_close_to_tell": 1}, "mean_difference": 0.0517, "mean_absolute_difference_as_percent_of_the_mean_size": 0.7, "mean_absolute_difference_in_changes_between_members_as_percent_of_their_mean_size": 18.0}, "B2GP-PLYP-D3(BJ) against ωB97M-V": {"on_each_member's_sign": {"agree": 6, "disagree": 0}, "on_each_pair's_order": {"agree": 14, "disagree": 0, "too_close_to_tell": 1}, "mean_difference": -0.275, "mean_absolute_difference_as_percent_of_the_mean_size": 2.0, "mean_absolute_difference_in_changes_between_members_as_percent_of_their_mean_size": 9.9}, "CCSD(T) against ωB97M-V": {"on_each_member's_sign": {"agree": 6, "disagree": 0}, "on_each_pair's_order": {"agree": 14, "disagree": 0, "too_close_to_tell": 1}, "mean_difference": -0.273, "mean_absolute_difference_as_percent_of_the_mean_size": 2.0, "mean_absolute_difference_in_changes_between_members_as_percent_of_their_mean_size": 9.9}}}, {"quantity": "the threshold at 0 K of dissociative attachment, with the electron on what remains, in eV", "methods_and_checks": ["A threshold is the least energy that an electron has to bring for the parts at rest, with no barrier or resonance calculated, and a negative one means that the step gives out energy. Single points in PySCF, in a triple-zeta basis with diffuse functions (quadruple zeta for CCSD(T)), on ωB97X-D3(BJ) structures, with a shared spin–orbit shift and, unless the value is vertical, zero-point energy. A member may never have been made. Each ion has the lowest form that any start reached. Other isomers weren't searched for, and may lie lower. Thresholds of attachment aren't checked against measurements."], "members": [{"member": "e⁻ + SH → S⁻ + H (X = H)", "ωB97M-V": 1.55, "PBE0-D3(BJ)": 1.53, "r²SCAN-D4": 1.55, "B2GP-PLYP-D3(BJ)": 1.53, "CCSD(T)": 1.56}, {"member": "e⁻ + SF → S⁻ + F (X = F)", "ωB97M-V": 1.62, "PBE0-D3(BJ)": 1.56, "r²SCAN-D4": 1.59, "B2GP-PLYP-D3(BJ)": 1.53, "CCSD(T)": 1.52}, {"member": "e⁻ + SCl → S⁻ + Cl (X = Cl)", "ωB97M-V": 0.88, "PBE0-D3(BJ)": 0.97, "r²SCAN-D4": 0.95, "B2GP-PLYP-D3(BJ)": 0.79, "CCSD(T)": 0.77}, {"member": "e⁻ + SBr → S⁻ + Br (X = Br)", "ωB97M-V": 0.37, "PBE0-D3(BJ)": 0.57, "r²SCAN-D4": 0.56, "B2GP-PLYP-D3(BJ)": 0.39, "CCSD(T)": 0.36}, {"member": "e⁻ + SI → S⁻ + I (X = I)", "ωB97M-V": 0.03, "PBE0-D3(BJ)": 0.27, "r²SCAN-D4": 0.24, "B2GP-PLYP-D3(BJ)": 0.1, "CCSD(T)": 0.07}, {"member": "e⁻ + S(OH) → S⁻ + OH (X = OH, hydroxo)", "ωB97M-V": 1.25, "PBE0-D3(BJ)": 1.24, "r²SCAN-D4": 1.18, "B2GP-PLYP-D3(BJ)": 1.18, "CCSD(T)": 1.17}], "agreement": {"margin": 0.05, "all methods": {"on_each_member's_sign": {"agree": 5, "disagree": 0, "too_close_to_tell": 1}, "on_each_pair's_order": {"agree": 14, "disagree": 0, "too_close_to_tell": 1}}, "PBE0-D3(BJ) against ωB97M-V": {"on_each_member's_sign": {"agree": 5, "disagree": 0, "too_close_to_tell": 1}, "on_each_pair's_order": {"agree": 14, "disagree": 0, "too_close_to_tell": 1}, "mean_difference": 0.0733, "mean_absolute_difference_as_percent_of_the_mean_size": 10.9, "mean_absolute_difference_in_changes_between_members_as_percent_of_their_mean_size": 19.1}, "r²SCAN-D4 against ωB97M-V": {"on_each_member's_sign": {"agree": 5, "disagree": 0, "too_close_to_tell": 1}, "on_each_pair's_order": {"agree": 14, "disagree": 0, "too_close_to_tell": 1}, "mean_difference": 0.0617, "mean_absolute_difference_as_percent_of_the_mean_size": 10.0, "mean_absolute_difference_in_changes_between_members_as_percent_of_their_mean_size": 18.0}, "B2GP-PLYP-D3(BJ) against ωB97M-V": {"on_each_member's_sign": {"agree": 5, "disagree": 0, "too_close_to_tell": 1}, "on_each_pair's_order": {"agree": 14, "disagree": 0, "too_close_to_tell": 1}, "mean_difference": -0.03, "mean_absolute_difference_as_percent_of_the_mean_size": 6.3, "mean_absolute_difference_in_changes_between_members_as_percent_of_their_mean_size": 9.9}, "CCSD(T) against ωB97M-V": {"on_each_member's_sign": {"agree": 5, "disagree": 0, "too_close_to_tell": 1}, "on_each_pair's_order": {"agree": 14, "disagree": 0, "too_close_to_tell": 1}, "mean_difference": -0.0417, "mean_absolute_difference_as_percent_of_the_mean_size": 6.1, "mean_absolute_difference_in_changes_between_members_as_percent_of_their_mean_size": 9.7}}}]}